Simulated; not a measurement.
{"material": "ZrCo on 3C-SiC(110)", "family": "contacts to silicon carbide", "design": {"semiconductor": "3C-SiC", "face": "(110)", "contact": "ZrCo"}, "name": "ZrCo on 3C-SiC(110)", "semiconductor": "3C-SiC", "semiconductor_face": "(110)", "contact": "ZrCo", "contact_structure": "relaxed from COD 1524036", "contact_space_group": "Pm-3m", "spin": "collinear, started from parallel moments", "terminating_element": null, "segregated_element": null, "method": "Periodic cells of alternating semiconductor and contact, each with two interfaces and its own orientation of the contact, which takes the strain. The learned potential PET-MAD chose each cell's endings and arrangement. Our DFT code then relaxed all but the semiconductor's middle in r²SCAN (PAW, 480 eV). A barrier joins r²SCAN's Fermi level to the bulk's HSE06 band edges through the electrostatic potential in that middle, with spin–orbit coupling in the valence edge. It and the interface energy are means of the cell's two interfaces. The interface energy is against the bulk semiconductor and the strained contact, whose strain energy is r²SCAN's, at the chemical potentials given, which are in the middle of any range that is left free, and against the pure element for any added atoms. What any stress in that crystal adds to their difference is taken out. The comparison with measurements doesn't test that strain energy. The interface energy with no reservoir has each cell at the potentials that favour it least, of those that the two crystals allow. A relaxation has settled once its forces are under 0.12 eV/Å and the next step promises under 0.03 eV, or once they are under 0.35 eV/Å and two steps have gained under 0.03 eV.", "check_against_measurements": {"summary": "This method failed its comparison with measurements on such contacts. Against 8 published barriers of cleanly laid or reacted contacts on bare 6H-SiC, it was 0.39 eV off (root mean square), and 0.18 eV too high on average. Seven more, on oxygen-covered 3C-SiC, were 0.71 eV too low. Over all 15, the difference between two contacts was 0.51 eV off, which is worse than the 0.41 eV of predicting none, and had the right sign in only 12 of 23 pairs that differ by 0.2 eV or more. Most compounds, and interface energies, are unchecked. The calculated gaps are 0.11 to 0.14 eV under the measured ones in Hara's thesis (Kyoto University). So these values are this method's, and aren't known to be a real contact's.", "properties": {}}, "notes": ["with one cell, the barrier is that of the arrangement found, and another search could give a different one", "every interface is clean and at 0 K; the search lets the outer 3 to 4 Å of each crystal mix, which for a reactive metal can take up most or all of the contact, as that may be only 11 Å thick", "the search is short and can miss the lowest arrangement, and the barriers have no image lowering or band bending", "the k-mesh is shifted to leave out the zone's centre, so states at a band's very edge aren't sampled; a negative barrier means that the Fermi level lies in the band, and its size is rough", "VASP supplied the band edges' small steps from the k-mesh to the true extrema, and the spin–orbit shift"], "electron_barrier_eV": 0.17, "hole_barrier_eV": 2.06, "hse06_band_gap_eV": 2.22, "interface_energy_J_per_m2": 1.2, "interface_energy_with_no_reservoir_J_per_m2": 1.2, "values_are": "means over the cells", "cells_without_a_result": 0, "barrier_standard_error_eV": 0.27, "barrier_standard_error_is": "from the 0.27 eV by which such a contact's cells usually scatter", "chemical_potentials_against_the_elements_eV": {"Si": -0.36, "C": -0.36, "Zr": -0.34, "Co": -0.34}, "cells": [{"contact_face": "(110)", "contact_strains_percent": [-4.1, -4.1], "area_angstrom2": 26.8, "formula": "C24Co12Si24Zr12", "electron_barrier_eV": 0.17, "hole_barrier_eV": 2.06, "interface_energy_J_per_m2": 1.2, "k_mesh": [6, 6, 1], "largest_force_eV_per_angstrom": 0.098, "relaxation_settled": true, "thickest_mixed_layer_angstrom": 0.0, "contact_atoms": 24, "contact_atoms_over_3.6_angstrom_from_the_semiconductors": 16, "structure_from_the_learned_potential": {"lattice_angstrom": [[3.079, 4.354, 0.0], [-3.079, 4.354, 0.0], [-1.505, -0.007, 32.246]], "species": ["Zr", "Zr", "Co", "Co", "Co", "Co", "Zr", "Zr", "C", "C", "Si", "Si", "C", "C", "Si", "Si", "Si", "C", "Si", "C", "Si", "C", "Si", "C", "Si", "C", "Si", "C", "Si", "C", "Si", "C", "Si", "C", "Si", "C", "Si", "C", "Si", "C", "Si", "C", "Si", "C", "Si", "C", "Si", "C", "Si", "Si", "C", "C", "Si", "Si", "C", "C", "Zr", "Zr", "Co", "Co", "Co", "Co", "Zr", "Zr", "Zr", "Zr", "Co", "Co", "Zr", "Zr", "Co", "Co"], "cartesian_positions_angstrom": [[-1.539, 2.215, -12.667], [1.54, 2.214, -12.665], [-0.002, 4.383, -12.133], [-0.002, 0.03, -12.133], [-0.003, 2.157, -10.238], [-0.005, 6.511, -10.238], [-1.542, 4.372, -10.126], [1.537, 4.373, -10.126], [0.002, 3.294, -8.481], [0.002, 7.648, -8.48], [-1.537, 2.182, -8.416], [1.541, 2.182, -8.416], [1.539, 5.419, -6.922], [-1.538, 5.419, -6.921], [0.0, 4.345, -6.935], [0.0, -0.007, -6.936], [-1.539, 6.532, -5.374], [0.0, 7.618, -5.402], [-1.54, 2.178, -5.374], [0.0, 3.263, -5.401], [-3.079, 4.354, -3.848], [-1.539, 5.442, -3.848], [0.0, 4.354, -3.848], [1.539, 5.442, -3.848], [-1.539, 6.531, -2.309], [0.0, 7.619, -2.309], [-1.539, 2.177, -2.309], [0.0, 3.265, -2.309], [-3.079, 4.354, -0.77], [-1.539, 5.442, -0.77], [0.0, 4.354, -0.77], [1.539, 5.442, -0.77], [-1.539, 6.531, 0.77], [0.0, 7.619, 0.77], [-1.539, 2.177, 0.77], [0.0, 3.265, 0.77], [-3.079, 4.354, 2.309], [-1.539, 5.442, 2.309], [0.0, 4.354, 2.309], [1.539, 5.442, 2.309], [-1.539, 6.531, 3.848], [0.0, 7.619, 3.848], [-1.539, 2.177, 3.848], [0.0, 3.265, 3.848], [-3.079, 4.351, 5.375], [-1.54, 5.438, 5.401], [-0.0, 4.352, 5.375], [1.539, 5.438, 5.401], [1.538, 2.166, 6.938], [-1.54, 2.166, 6.938], [-0.001, 3.239, 6.921], [-0.001, 7.593, 6.921], [-0.001, -0.001, 8.417], [-0.001, 4.353, 8.416], [-1.54, 5.464, 8.479], [1.539, 5.464, 8.479], [-0.007, 2.19, 10.128], [-0.007, 6.543, 10.128], [1.534, 4.328, 10.238], [-1.546, 4.328, 10.238], [1.532, 2.198, 12.132], [-1.546, 2.198, 12.132], [-0.001, 0.03, 12.662], [-0.001, 4.384, 12.663], [-1.456, 2.2, 14.81], [-1.456, 6.555, 14.811], [0.091, 4.378, 15.278], [-2.986, 4.378, 15.277], [-1.454, 0.024, 17.432], [-1.454, 4.377, 17.432], [0.091, 2.2, 16.967], [-2.987, 2.2, 16.966]]}, "structure_relaxed_in_r2scan": {"lattice_angstrom": [[3.079, 4.354, 0.0], [-3.079, 4.354, 0.0], [-1.496, 0.001, 32.318]], "species": ["Zr", "Zr", "Co", "Co", "Co", "Co", "Zr", "Zr", "C", "C", "Si", "Si", "C", "C", "Si", "Si", "Si", "C", "Si", "C", "Si", "C", "Si", "C", "Si", "C", "Si", "C", "Si", "C", "Si", "C", "Si", "C", "Si", "C", "Si", "C", "Si", "C", "Si", "C", "Si", "C", "Si", "C", "Si", "C", "Si", "Si", "C", "C", "Si", "Si", "C", "C", "Zr", "Zr", "Co", "Co", "Co", "Co", "Zr", "Zr", "Zr", "Zr", "Co", "Co", "Zr", "Zr", "Co", "Co"], "cartesian_positions_angstrom": [[-1.536, 2.197, -12.686], [1.543, 2.197, -12.686], [-0.0, 4.352, -12.162], [-0.0, -0.002, -12.162], [-0.002, 2.148, -10.269], [-0.002, 6.502, -10.269], [-1.541, 4.362, -10.142], [1.537, 4.362, -10.142], [-0.0, 3.308, -8.483], [-0.0, 7.662, -8.483], [-1.54, 2.179, -8.421], [1.539, 2.179, -8.421], [1.539, 5.427, -6.904], [-1.539, 5.427, -6.904], [0.0, 4.352, -6.949], [-0.0, -0.002, -6.949], [-1.539, 6.538, -5.38], [0.0, 7.623, -5.393], [-1.54, 2.184, -5.38], [-0.0, 3.268, -5.393], [-3.079, 4.354, -3.848], [-1.539, 5.442, -3.848], [0.0, 4.354, -3.848], [1.539, 5.442, -3.848], [-1.539, 6.531, -2.309], [0.0, 7.619, -2.309], [-1.539, 2.177, -2.309], [0.0, 3.265, -2.309], [-3.079, 4.354, -0.77], [-1.539, 5.442, -0.77], [0.0, 4.354, -0.77], [1.539, 5.442, -0.77], [-1.539, 6.531, 0.77], [0.0, 7.619, 0.77], [-1.539, 2.177, 0.77], [0.0, 3.265, 0.77], [-3.079, 4.354, 2.309], [-1.539, 5.442, 2.309], [0.0, 4.354, 2.309], [1.539, 5.442, 2.309], [-1.539, 6.531, 3.848], [0.0, 7.619, 3.848], [-1.539, 2.177, 3.848], [0.0, 3.265, 3.848], [-3.079, 4.36, 5.38], [-1.54, 5.445, 5.392], [-0.001, 4.36, 5.38], [1.539, 5.444, 5.392], [1.537, 2.174, 6.947], [-1.541, 2.175, 6.946], [-0.002, 3.248, 6.904], [-0.002, 7.602, 6.904], [-0.002, 0.002, 8.418], [-0.002, 4.355, 8.418], [-1.542, 5.485, 8.481], [1.537, 5.485, 8.48], [-0.008, 2.184, 10.137], [-0.008, 6.538, 10.137], [1.531, 4.325, 10.265], [-1.547, 4.325, 10.265], [1.532, 2.174, 12.156], [-1.547, 2.174, 12.156], [-0.001, 0.019, 12.678], [-0.002, 4.373, 12.678], [-1.445, 2.195, 14.841], [-1.445, 6.549, 14.841], [0.101, 4.374, 15.297], [-2.977, 4.374, 15.297], [-1.443, 0.019, 17.464], [-1.443, 4.373, 17.464], [0.1, 2.198, 17.006], [-2.979, 2.198, 17.006]]}}], "notes_on_the_results": {"notes": ["the learned potential has no spin; in r²SCAN the moments were started parallel, and some may have turned over; no other start was tried, though another order may lie lower, and the real crystal may be antiferromagnetic or nonmagnetic"]}, "run_times": ["structure search with the learned potential PET-MAD, 2 runs (72 to 108 atoms): 331 to 386 s each on 16 vCPUs (AMD EPYC, Intel Xeon).", "r²SCAN relaxation in our DFT code (72 atoms): 128 s on 16 vCPUs (Intel Xeon).", "r²SCAN single point in our DFT code (72 atoms): 2,593 s on 16 vCPUs (Intel Xeon).", "r²SCAN relaxation of the bulk contact, strained and unstrained, in our DFT code (2 atoms): 36 s on 4 vCPUs (AMD EPYC)."]}